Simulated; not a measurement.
{"formula": "Hf3Fe2Co7", "space_group": "R-3m", "property": "magnetocrystalline anisotropy and orbital moments", "method": {"name": "r²SCAN with spin–orbit coupling, in the projected form, by second variation, summed by tetrahedra, without the spins' canting", "program": "dft", "known_error": "On 20 ferromagnetic metals in our tests, given their measured structures and orders, it had the measured easy direction for 16 and the anisotropy constant within a factor of two for 10, but another order can reverse its sign. r²SCAN has no unique form for spins that can tilt. On 60 random magnets with small cells, in the DFT code but with smearing, older PAW data and coarser k-meshes, the spin–orbit part in its multicollinear form, which we trust less, differed from the projected form's by a median of 21%, and had the other sign for 6."}, "notes": ["The anisotropy field is 2K/M, the magnetic hardness is √(K/μ₀M²), and the bound on the energy product is for a coercivity as large as that field.", "With so heavy an element, second variation can be a third off a self-consistent result.", "The anisotropy is for 0 K, and includes the dipolar energy. We haven't tested the orbital moments against measurements.", "An element's sites are numbered as they come in the structure.", "The remaining notes are on the crystal's structure and ground state.", "r²SCAN puts the magnetic metals Cr, Fe and Co too low in energy beside many of their compounds, so one that has been made can seem unstable, most of all where that element is among its competing phases.", "r²SCAN can give a metal moments that are too large, or that the real one lacks, and can choose the wrong order."], "values": {"anisotropy_constant_MJ_per_m3": 0.82, "anisotropy_energy_meV_per_magnetic_atom": 0.091, "easy_axis": "c", "direction_is_clear_of_the_k_point_error": true, "anisotropy_field_T": 2.1, "magnetic_hardness_parameter": 1.05, "bound_on_the_energy_product_kJ_per_m3": 186, "spin_magnetisation_T": 0.97, "orbital_moments_μB": {"spins along c": {"Hf1": -0.032, "Hf2": -0.054, "Fe": 0.076, "Co1": 0.13, "Co2": 0.097}, "spins along a": {"Hf1": -0.059, "Hf2": -0.045, "Fe": 0.061, "Co1": 0.088, "Co2": 0.096}}}, "structure": {"cell": {"a": 4.876, "c": 23.219}, "sites": [["Hf", "3a", 0, 0, 0], ["Hf", "6c", 0, 0, 0.1408], ["Fe", "6c", 0, 0, 0.3343], ["Co", "3b", 0, 0, 0.5], ["Co", "18h", 0.1646, 0.8354, 0.249]], "relaxed_in": "r²SCAN", "starting_structure": "a calculated one from the Alexandria database"}, "ground_state": {"method": "r²SCAN", "program": "dft", "energy_above_hull_meV_per_atom": 89, "magnetic_order": "ferromagnetic"}, "notes_on_the_results": {"notes": ["Spin–orbit coupling is added to the collinear state by second variation. In r²SCAN the spin moments within atomic spheres are Hf1 −0.39, Hf2 −0.34, Fe 2.73, Co1 1.70, Co2 1.52 μB. The magnetic atoms are taken to be those of Fe, Co1 and Co2.", "The easy axis is c. Spins at right angles to it, along a, cost 0.091 meV per magnetic atom more, so K = 0.82 MJ/m³, to within about 0.12 from the k-points and how they are summed.", "In meV per magnetic atom, the energy along a less that along c is made of +0.051 from spin–orbit coupling in second variation with smearing, +0.026 from removing the smearing and +0.014 from the dipolar fields between the atoms (without a sample's shape). Half the change in each element's spin–orbit energy is Hf −0.029, Fe −0.030, Co +0.106. That splits what two elements cause together equally between them, and would add up to the first part if second order were exact. The shares leave out what removing the smearing adds, so they are at best a rough guide to which element causes the anisotropy.", "Orbital moments are means over a site's atoms, projected on orthogonalised (Löwdin) atomic orbitals, in second variation, and positive where parallel to the atom's spin.", "The dipolar part is summed over the spin density of the run without spin–orbit coupling. It leaves out each atom's field on itself, taking an atom to be all the points that lie nearest to it. With touching spheres as the atoms, it would be +0.015 meV per magnetic atom, in place of +0.014.", "In its projected form, r²SCAN sees the spin density only along the direction that is being tested, so a tilt of the spins away from that direction has no exchange field. Symmetry lets the spins cant when they lie along some of these directions. The projected form leaves out the energy of that canting, which can exceed the whole anisotropy, and reverse its sign.", "The finest k-mesh has 6,912 points. The directions' energies are summed on it by tetrahedra, which have no smearing but converge more slowly with the k-mesh. The density, the spin and orbital moments and the elements' shares have a Gaussian smearing of 0.1 eV. The PAW data and the cutoff, of 561 eV, are the defaults of the DFT code."]}, "run_times": {"this_property": ["r²SCAN single point (12 atoms, 256 k-points, spin-polarised): 50 s on 4 vCPUs (Intel Xeon).", "NumPy and SciPy, dipolar sum over the spin density: 8 s on 4 vCPUs (Intel Xeon).", "r²SCAN single point with force-theorem magnetic anisotropy, continued from the converged state, 2 runs (12 atoms, 256 k-points, spin-polarised): 6.5 min (2,048-point k-mesh for the non-self-consistent bands) and 19 min (6,912-point k-mesh for the non-self-consistent bands) on 4 vCPUs (Intel Xeon).", "Together these used 1.7 vCPU-hours."]}}